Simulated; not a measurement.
{"material": "amorphous SiO₂/largely crystalline HfO₂ with an oxide layer of 75% Tb and 25% Pr", "family": "dipole layers between amorphous silica and largely crystalline hafnia", "design": {"dopant": "Pr", "codopant": "Tb", "share": 75}, "added_cations_1e14_per_cm2": {"Pr": 1.81, "Tb": 5.44}, "method": "Learned potentials made this structure. NEP89 quenched the two films, and PET-MAD relaxed them, and then, with every mass set to 25 u, melted the middle of the stack at 5000 K, held it at 3200 K for 4.5 ps, cooled it to 1400 K in 9 ps and then to 100 K, and relaxed it. r²SCAN in our DFT code at 500 eV (PAW, Γ point, dipole correction) then relaxed it for up to 12 steps, towards 0.12 eV/Å. Atoms tagged 0 stayed where the potentials put them, and those tagged 2 moved as one body. The undoped stacks' and crystalline oxides' values were calculated beforehand in our DFT code, with the same PAW files. A threshold shift is the vacuum step of a blank, which is the same stack with a layer of HfO₂, less this stack's. The learned potential is poor for open 4f shells, so it melted La in place of Pr, and only the DFT relaxation tells the two apart. There Pr is trivalent, with its 4f electrons held in the core, so their levels are left out of the gap. The learned potential is poor for open 4f shells, so it melted Y in place of Tb, and only the DFT relaxation tells the two apart. There Tb is trivalent, with its 4f electrons held in the core, so their levels are left out of the gap.", "check_against_measurements": "This method missed its check: for six elements, differences between mean shifts were 0.32 V off, where 0.25 was allowed and predicting no change gives 0.44. That supports a large change's direction, and not its size. The other quantities are unchecked. No measured shift was compared for Pr. No measured shift was compared for Tb.", "limits": "There is no silicon channel, gate metal or fixed charge, and the layer was put at the interface by hand. The potentials have no explicit long-range electrostatics. PET-MAD's energies favour large dipoles more than r²SCAN's do, so it probably exaggerates differences between layers. The slab's free faces can set its gap. The melt's height is fixed by an assumed volume for each oxide, which the added thickness mostly repeats.", "note": "This is one small glass. Its step scatters from glass to glass by 0.6 to 1.2 V, depending on the layer, so only the mean of many is a prediction. A state's shares are as our DFT code divides it among the atoms, and another division would give other shares.", "caution": "Some of these results are doubtful; see the notes after them.", "zero_of_the_shifts": "The blank only adds HfO₂ to HfO₂, which should shift nothing, yet its vacuum step lies 0.26 ± 0.05 V from that of the stack with no layer, for an unknown cause. So the zero of these shifts is unsure by about that much, and those from the blank were mostly more negative than the measured ones.", "threshold_shift_of_all_cells_V": {"mean": -0.464, "standard_error": 0.074, "cells": 128, "mean_from_the_stack_with_no_layer": -0.199}, "r2SCAN": {"vacuum_step_hafnia_less_silica_eV": -0.174, "slab_gap_eV": 3.966, "highest_filled_state_shares": {"O": 0.94, "Si": 0.01, "Hf": 0.05, "Tb": 0.0, "Pr": 0.0}, "lowest_empty_state_shares": {"O": 0.67, "Si": 0.29, "Hf": 0.0, "Tb": 0.03, "Pr": 0.01}, "threshold_shift_V": -1.471, "largest_force_left_eV_per_angstrom": 0.117, "dopants": {"Pr": {"effective_coordination_number": 4.98, "oxygen_bond_angstrom": 2.389, "share_of_its_oxygens_on_Si": 0.73, "share_of_its_oxygens_on_Hf": 0.18}, "Tb": {"effective_coordination_number": 5.7, "oxygen_bond_angstrom": 2.313, "share_of_its_oxygens_on_Si": 0.65, "share_of_its_oxygens_on_Hf": 0.35}}, "Si_O_Si_bridges": 37, "oxygens_on_one_Si": 21, "O_O_bonds": 0}, "structure_from_the_learned_potentials": {"cell_angstrom": [10.5, 10.5, 29.0], "elements": "O Si Si O O Si Si O O Si O O Si O O O O O Si O O O O O O O O O Si O O Si O O O Si Si O O O Si O O O Si O O Si O O Si Si Si O Si O O O O Si O O Si Si Si O Si Si O O O O O O Hf O Hf Hf O O O O Hf Hf O Hf O O O O O O Hf Hf O O Hf Hf O O Hf O O Hf Hf O O O O Hf Hf O O Hf O O Hf O O O O O Hf O O Hf O Hf O Hf O O O O Hf O O O Hf O O O O Hf O O O O O Tb O O O Tb Tb O Pr Tb Tb O O Pr O Tb", "tags": "01110100000101101000111101010101000000001111011110100011100101011101100111221122212122111222121122112212222111121121112212121211122222121122112111111111111111111111", "positions_angstrom": [[0.079, 10.281, 7.5], [7.361, 7.565, 14.9], [3.79, 4.816, 11.07], [0.924, 3.726, 9.655], [1.404, 2.57, 7.297], [7.373, 2.552, 8.775], [5.028, 10.358, 6.865], [2.867, 2.865, 5.186], [10.083, 4.404, 7.52], [9.795, 4.608, 5.909], [2.537, 8.238, 8.269], [6.627, 1.4, 9.588], [1.362, 2.436, 5.675], [8.208, 6.71, 10.231], [1.672, 1.252, 10.679], [9.0, 10.304, 5.341], [6.532, 9.061, 10.376], [5.268, 10.115, 8.444], [1.043, 3.939, 8.096], [8.203, 4.44, 5.557], [8.68, 9.145, 9.025], [5.182, 4.484, 11.739], [3.191, 0.348, 16.266], [0.76, 9.303, 9.912], [4.459, 1.349, 6.561], [0.062, 5.244, 15.315], [0.972, 0.906, 5.285], [2.938, 6.008, 11.79], [0.024, 10.211, 5.863], [0.073, 3.048, 11.852], [4.045, 9.175, 6.332], [4.46, 0.481, 15.181], [6.815, 3.069, 7.341], [0.403, 8.743, 5.342], [2.076, 5.134, 7.702], [9.358, 0.05, 8.553], [3.682, 5.298, 7.923], [0.218, 3.483, 5.148], [10.279, 6.094, 5.459], [7.656, 1.917, 5.222], [1.495, 6.773, 11.631], [0.093, 6.192, 12.21], [8.478, 8.755, 11.804], [4.454, 9.783, 14.071], [0.621, 7.326, 6.082], [3.975, 5.248, 9.503], [5.96, 7.511, 14.095], [5.805, 10.469, 9.919], [5.008, 0.336, 11.24], [2.228, 7.192, 5.871], [0.46, 0.168, 10.8], [4.264, 2.882, 6.032], [7.805, 0.562, 6.086], [8.265, 0.832, 7.632], [1.445, 4.25, 15.086], [5.941, 0.341, 15.927], [8.194, 3.507, 9.669], [6.435, 10.212, 6.082], [4.238, 3.925, 7.29], [8.956, 4.923, 14.813], [4.31, 6.599, 7.17], [1.213, 6.807, 10.017], [3.308, 7.849, 6.88], [1.383, 2.836, 10.96], [1.093, 8.001, 8.946], [9.768, 0.889, 9.846], [7.058, 3.302, 5.77], [8.04, 8.293, 10.319], [2.873, 3.436, 11.296], [5.545, 3.432, 5.153], [0.199, 7.421, 7.666], [10.483, 0.025, 12.332], [9.782, 7.336, 20.191], [8.477, 6.443, 14.364], [4.236, 3.825, 22.326], [0.354, 3.828, 23.801], [6.125, 9.288, 19.773], [3.532, 7.48, 18.448], [5.651, 5.58, 21.843], [3.122, 5.575, 22.038], [2.796, 0.324, 23.849], [4.799, 9.09, 18.16], [6.899, 2.074, 23.427], [0.364, 5.495, 19.746], [8.373, 5.575, 22.038], [6.9, 9.074, 23.427], [0.793, 2.834, 14.545], [9.612, 3.841, 20.121], [4.65, 1.999, 18.194], [8.045, 7.324, 23.85], [5.605, 3.828, 23.798], [5.649, 2.078, 21.841], [3.563, 0.275, 18.315], [1.651, 9.073, 23.428], [9.351, 0.915, 15.649], [1.651, 3.93, 19.686], [1.65, 5.574, 23.429], [4.237, 7.325, 22.328], [10.194, 8.38, 17.792], [8.286, 4.178, 16.063], [1.65, 2.074, 23.426], [0.354, 0.328, 23.8], [10.061, 2.559, 17.919], [9.488, 3.825, 22.326], [9.486, 7.327, 22.327], [0.354, 7.33, 23.802], [0.4, 2.079, 21.843], [2.273, 9.249, 18.978], [10.186, 0.295, 20.027], [8.27, 7.366, 18.232], [5.869, 5.539, 19.719], [3.123, 9.074, 22.038], [1.925, 1.499, 18.486], [8.373, 3.825, 18.091], [8.046, 0.324, 23.849], [7.318, 1.156, 13.007], [7.707, 0.392, 16.764], [4.551, 3.841, 20.213], [2.795, 7.322, 23.851], [3.122, 2.077, 22.037], [6.992, 7.444, 19.827], [8.372, 9.076, 22.038], [0.743, 6.974, 16.694], [2.796, 3.824, 23.852], [1.667, 6.723, 18.864], [9.486, 0.326, 22.325], [4.472, 0.295, 20.184], [5.999, 2.063, 19.737], [7.059, 0.451, 20.177], [4.235, 0.326, 22.326], [5.604, 0.329, 23.799], [0.401, 5.58, 21.844], [8.372, 2.076, 22.036], [5.604, 7.328, 23.802], [0.422, 8.994, 19.621], [0.401, 9.078, 21.842], [1.742, 8.108, 12.496], [4.444, 7.291, 20.244], [6.901, 5.574, 23.428], [5.651, 9.078, 21.844], [4.474, 5.669, 18.208], [7.396, 1.996, 17.892], [8.046, 3.824, 23.851], [0.444, 2.225, 19.674], [2.744, 7.28, 16.553], [7.303, 5.567, 18.261], [2.5, 5.24, 14.429], [9.833, 5.716, 17.977], [7.038, 3.752, 19.764], [6.537, 9.596, 12.909], [8.071, 8.989, 14.474], [4.352, 1.93, 14.48], [8.741, 4.066, 13.439], [10.069, 8.352, 13.304], [3.334, 3.754, 18.305], [7.368, 7.41, 16.479], [3.389, 7.451, 14.254], [9.406, 1.831, 13.463], [9.095, 4.887, 11.247], [0.653, 8.071, 15.134], [1.929, 3.742, 16.575], [5.313, 2.333, 12.542], [7.656, 9.421, 18.158], [0.891, 1.643, 16.402]]}, "structure_after_r2SCAN": {"cell_angstrom": [10.5, 10.5, 29.0], "elements": "O Si Si O O Si Si O O Si O O Si O O O O O Si O O O O O O O O O Si O O Si O O O Si Si O O O Si O O O Si O O Si O O Si Si Si O Si O O O O Si O O Si Si Si O Si Si O O O O O O Hf O Hf Hf O O O O Hf Hf O Hf O O O O O O Hf Hf O O Hf Hf O O Hf O O Hf Hf O O O O Hf Hf O O Hf O O Hf O O O O O Hf O O Hf O Hf O Hf O O O O Hf O O O Hf O O O O Hf O O O O O Tb O O O Tb Tb O Pr Tb Tb O O Pr O Tb", "tags": "01110100000101101000111101010101000000001111011110100011100101011101100111221122212122111222121122112212222111121121112212121211122222121122112111111111111111111111", "positions_angstrom": [[0.079, 10.281, 7.5], [7.427, 7.565, 14.819], [3.854, 4.832, 11.053], [0.98, 3.742, 9.651], [1.404, 2.57, 7.297], [7.396, 2.537, 8.757], [5.028, 10.358, 6.865], [2.867, 2.865, 5.186], [10.083, 4.404, 7.52], [9.795, 4.608, 5.909], [2.537, 8.238, 8.269], [6.625, 1.413, 9.577], [1.362, 2.436, 5.675], [8.212, 6.736, 10.194], [1.728, 1.254, 10.604], [9.0, 10.304, 5.341], [6.535, 9.094, 10.39], [5.268, 10.115, 8.444], [1.043, 3.939, 8.096], [8.203, 4.44, 5.557], [8.666, 9.164, 9.022], [5.262, 4.525, 11.693], [3.255, 0.296, 16.117], [0.762, 9.302, 9.882], [4.459, 1.349, 6.561], [0.162, 5.253, 15.116], [0.972, 0.906, 5.285], [3.002, 6.042, 11.731], [0.024, 10.211, 5.863], [0.152, 3.043, 11.803], [4.045, 9.175, 6.332], [4.494, 0.45, 15.022], [6.815, 3.069, 7.341], [0.403, 8.743, 5.342], [2.076, 5.134, 7.702], [9.358, 0.05, 8.553], [3.682, 5.298, 7.923], [0.218, 3.483, 5.148], [10.279, 6.094, 5.459], [7.656, 1.917, 5.222], [1.552, 6.789, 11.586], [0.161, 6.226, 12.193], [8.495, 8.775, 11.791], [4.435, 9.752, 13.918], [0.621, 7.326, 6.082], [4.006, 5.252, 9.486], [6.059, 7.54, 13.96], [5.796, 10.486, 9.916], [4.992, 0.38, 11.22], [2.228, 7.192, 5.871], [0.507, 0.181, 10.754], [4.264, 2.882, 6.032], [7.805, 0.562, 6.086], [8.265, 0.832, 7.632], [1.54, 4.255, 14.916], [6.009, 0.29, 15.68], [8.261, 3.481, 9.619], [6.435, 10.212, 6.082], [4.238, 3.925, 7.29], [9.061, 4.974, 14.651], [4.31, 6.599, 7.17], [1.211, 6.783, 9.982], [3.308, 7.849, 6.88], [1.464, 2.832, 10.932], [1.096, 7.994, 8.938], [9.8, 0.9, 9.825], [7.058, 3.302, 5.77], [8.038, 8.312, 10.319], [2.951, 3.439, 11.27], [5.545, 3.432, 5.153], [0.199, 7.421, 7.666], [10.538, 0.038, 12.282], [10.008, 7.312, 19.978], [8.591, 6.513, 14.228], [4.461, 3.81, 22.115], [0.579, 3.813, 23.589], [6.312, 9.246, 19.556], [3.759, 7.437, 18.237], [5.876, 5.565, 21.632], [3.347, 5.56, 21.827], [3.021, 0.309, 23.637], [4.977, 9.081, 17.952], [7.125, 2.06, 23.215], [0.557, 5.461, 19.531], [8.598, 5.561, 21.827], [7.126, 9.059, 23.215], [0.914, 2.839, 14.376], [9.801, 3.832, 19.906], [4.799, 1.958, 17.974], [8.27, 7.309, 23.639], [5.83, 3.813, 23.587], [5.874, 2.063, 21.63], [3.716, 0.239, 18.15], [1.876, 9.058, 23.217], [9.508, 0.889, 15.448], [1.836, 3.888, 19.503], [1.876, 5.559, 23.218], [4.462, 7.311, 22.116], [10.417, 8.342, 17.606], [8.395, 4.177, 15.868], [1.875, 2.06, 23.215], [0.58, 0.313, 23.588], [10.234, 2.518, 17.718], [9.713, 3.81, 22.115], [9.712, 7.312, 22.115], [0.579, 7.315, 23.591], [0.625, 2.064, 21.632], [2.458, 9.183, 18.82], [10.354, 0.283, 19.837], [8.483, 7.334, 18.042], [6.096, 5.499, 19.522], [3.348, 9.059, 21.827], [2.092, 1.466, 18.312], [8.544, 3.73, 17.873], [8.271, 0.309, 23.638], [7.358, 1.208, 12.934], [7.824, 0.3, 16.472], [4.761, 3.827, 20.002], [3.02, 7.307, 23.64], [3.347, 2.062, 21.826], [7.226, 7.436, 19.631], [8.597, 9.061, 21.827], [0.978, 6.91, 16.548], [3.022, 3.81, 23.641], [1.922, 6.592, 18.6], [9.711, 0.311, 22.114], [4.662, 0.28, 19.981], [6.168, 2.008, 19.51], [7.247, 0.41, 19.928], [4.461, 0.311, 22.114], [5.829, 0.315, 23.588], [0.627, 5.565, 21.633], [8.598, 2.062, 21.825], [5.829, 7.314, 23.59], [0.6, 9.002, 19.434], [0.626, 9.064, 21.631], [1.811, 8.161, 12.372], [4.684, 7.281, 20.031], [7.126, 5.559, 23.217], [5.876, 9.064, 21.632], [4.733, 5.646, 18.001], [7.55, 1.916, 17.606], [8.272, 3.809, 23.64], [0.62, 2.212, 19.475], [2.986, 7.286, 16.353], [7.585, 5.52, 18.15], [2.582, 5.249, 14.261], [10.062, 5.698, 17.751], [7.234, 3.666, 19.537], [6.565, 9.626, 12.888], [8.117, 9.045, 14.521], [4.339, 1.905, 14.35], [8.802, 4.132, 13.275], [10.15, 8.38, 13.274], [3.514, 3.754, 18.103], [7.398, 7.274, 16.371], [3.465, 7.494, 14.092], [9.461, 1.86, 13.37], [9.173, 4.919, 11.172], [0.877, 8.044, 15.008], [2.021, 3.776, 16.411], [5.377, 2.362, 12.465], [7.839, 9.384, 17.89], [1.076, 1.601, 16.201]]}, "notes_on_the_results": {"known_limit": "Where our DFT code holds a lanthanide's 4f shell in the core, it uses pslibrary's PAW files with an added f projector. That projector was set by agreement with VASP, so a repeat in VASP isn't wholly independent. "}, "run_times": ["melt and quench of 2 cells with the learned potential PET-MAD, 64 runs (164 atoms): 2,642 to 5,636 s each on 4 vCPUs (AMD EPYC, Intel Xeon).", "r²SCAN relaxation in our DFT code, 128 runs (164 atoms): 145 to 1,518 s each on 16 vCPUs (AMD EPYC, Intel Xeon).", "HSE06 single point in our DFT code, 4 runs (164 atoms): 459 to 726 s each on 16 vCPUs (AMD EPYC)."]}